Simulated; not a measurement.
{"formula": "CuAlI2Br2", "space_group": "C2", "property": "relaxed structure and formation energy", "method": {"name": "r²SCAN+rVV10", "program": "our DFT code"}, "notes": ["A learned potential took the relaxation's first steps, and DFT finished it. No distortion of lower symmetry was looked for, except any that an order of spins or orbitals brings, so the crystal may be unstable against one.", "The values with spin–orbit coupling rest on a further run, with no atom moved. All the others leave it out. In our tests on six compounds, our DFT code and VASP differed by 0.01 eV per atom on average in the coupling's effect on the formation energy.", "The hull is built from a list of measured and predicted phases of these elements, in the same method. Most of those were relaxed by a learned potential and then loosely by DFT, which in a few left the potential's cell as it was.", "In our tests the cohesive energies of 22 transition metals missed by 0.4 eV per atom on average, and a compound carries its elements' errors in proportion.", "The formation energy is relative to fcc Cu, fcc Al, solid I₂ and solid Br₂.", "Our list of phases has no other structure of this formula, so none was compared.", "r²SCAN binds monovalent Cu in halides too weakly against divalent Cu and the metal, by 0.3 to 0.5 eV for each Cu atom in our tests against measurement. So it makes the real CuCl, CuBr and CuI unstable, and halides with less Cu too stable.", "r²SCAN+rVV10 puts Cu's and Ag's filled d levels too high, so such a compound's gap is typically 1 to 2 eV too narrow, and can close."], "structure": {"cell": {"a": 8.451, "b": 10.885, "c": 5.879, "beta": 134.63}, "sites": [["Cu", "2a", 0, 0, 0], ["Al", "2b", 0, 0.2431, 0.5], ["I", "4c", 0.2438, 0.3752, 1.0025], ["Br", "4c", 0.2278, 0.1256, 0.4949]], "relaxed_in": "r²SCAN+rVV10", "before_relaxation": {"source": "a calculated one from the Open Quantum Materials Database", "space_group": "C2", "cell": {"a": 8.84, "b": 10.778, "c": 6.242, "beta": 134.26}, "sites": [["Cu", "2a", 0, 0, 0], ["Al", "2b", 0, 0.2397, 0.5], ["I", "4c", 0.2376, 0.3742, 0.9754], ["Br", "4c", 0.2128, 0.1209, 0.4798]]}}, "values": {"formation_energy_eV_per_atom": -0.763, "energy_above_hull_meV_per_atom": 26, "cohesive_energy_eV_per_atom": 3.05, "band_gap_eV": 2.96, "gap_is_direct": true, "least_direct_gap_eV": 2.96, "density_g_per_cm3": 4.35, "volume_Å3_per_atom": 32.07, "magnetic_order": "none", "formation_energy_with_spin_orbit_eV_per_atom": -0.753, "band_gap_with_spin_orbit_eV": 2.9, "least_direct_gap_with_spin_orbit_eV": 2.9, "dimensions_of_bonding": 3, "is_polar": true, "nearest_neighbours_Å": {"Al–Br": 2.33, "Cu–Br": 2.48, "Al–I": 2.55}, "neighbours": {"Cu": "2 Br at 2.48 Å and 2 I at 2.57 Å [CuBr₂I₂ tetrahedron, angles 104 to 116°]", "Al": "2 Br at 2.33 Å and 2 I at 2.55 Å [AlBr₂I₂ tetrahedron, angles 107 to 113°]", "I": "1 Al at 2.55 Å and 1 Cu at 2.57 Å (Al–I–Cu 107°)", "Br": "1 Al at 2.33 Å and 1 Cu at 2.48 Å (Al–Br–Cu 110°)"}, "shortest_distances_of_other_pairs_Å": {"Cu–Al": 3.96}, "lowest_mixture_of_other_formulas": [{"formula": "AlBr3", "space_group": "C2/m", "share_of_atoms": 0.444, "formation_energy_eV_per_atom": -1.246, "structure_is_by_analogy": true}, {"formula": "CuAlI4", "space_group": "P-42c", "share_of_atoms": 0.333, "formation_energy_eV_per_atom": -0.578, "structure_is_by_analogy": true}, {"formula": "Cu4I5", "space_group": "I-4", "share_of_atoms": 0.2, "formation_energy_eV_per_atom": -0.215, "structure_is_from": "OQMD"}, {"formula": "Cu", "share_of_atoms": 0.022}], "energy_above_that_mixture_meV_per_atom": 26}, "notes_on_the_results": {"notes": ["Through its 2 I and 2 Br, Cu shares corners with 4 Al. Through its 2 I and 2 Br, Al shares corners with 4 Cu.", "The AlBr₃ in the mixture lies 26 meV per atom below a measured form, which is in space group P2_1/c (COD 1557154).", "No moments survive from a start with parallel spins.", "The band gap is direct, at Γ."], "on_the_method": {"known_error": "On compounds with a large volume per atom in our tests, it missed measured formation enthalpies by 0.06 eV per atom and volumes by 1.7% on average. Its competing phases and elements may have used any of our builds. Put on one zero, their energies agreed within 0.13 meV per atom in nine of ten, but about one magnetic run in fifty ended in another state."}}, "run_times": {"relaxation_and_ground_state": ["The learned potential PET-MAD, first guess at the structure, which DFT may not use (6 atoms): 12 s on 4 vCPUs (Intel Xeon).", "Our DFT code, r²SCAN+rVV10 single point, 3 runs (6 atoms): from 5 s (36 k-points) to 10 s (200 k-points) on 4 vCPUs (AMD EPYC), summing to 22 s.", "Our DFT code, r²SCAN+rVV10 relaxation (6 atoms, 48 k-points, 6 steps): 13 s on 4 vCPUs (AMD EPYC).", "Our DFT code, r²SCAN+rVV10 single point with band energies, 2 runs (6 atoms, 60 k-points): 8 s (bands at 10 k-points) and 11 s (bands at 104 k-points) on 4 vCPUs (AMD EPYC).", "Our DFT code, r²SCAN+rVV10+SOC single point with band energies (6 atoms, 36 k-points, bands at 9 k-points): 14 s on 16 vCPUs (Intel Xeon).", "Together these used 8.1 vCPU-minutes."]}}